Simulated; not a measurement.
{"formula": "Ca4Rh", "space_group": "Cmce", "property": "relaxed structure and formation energy", "method": {"name": "r²SCAN+rVV10", "program": "dft", "known_error": "On layered crystals in our tests, it missed measured formation enthalpies by 0.08 eV per atom and volumes by 1.9% on average. Its competing phases and elements may have used any of our builds. Put on one zero, their energies agreed within 0.13 meV per atom in nine of ten, but about one magnetic run in fifty ended in another state."}, "notes": ["A learned potential took the relaxation's first steps, and DFT finished it. No distortion of lower symmetry was looked for, except any that an order of spins or orbitals brings, so the crystal may be unstable against one.", "The hull is built from a list of measured and predicted phases of these elements, in the same method. Most of those were relaxed by a learned potential and then loosely by DFT, which in a few left the potential's cell as it was.", "In our tests the cohesive energies of 22 transition metals missed by 0.4 eV per atom on average, and a compound carries its elements' errors in proportion.", "The states at the Fermi level are averaged over about 0.1 eV.", "A label such as Ca1 counts that element's sites, in the structure's order.", "The formation energy is relative to fcc Ca and fcc Rh.", "Our list of phases has no other structure of this formula, so none was compared."], "caution": "Some of these results are doubtful; see the notes after them.", "structure": {"cell": {"a": 7.911, "b": 13.605, "c": 6.525}, "sites": [["Ca", "8e", 0.25, 0.0803, 0.25], ["Ca", "8f", 0, 0.1639, 0.7625], ["Rh", "4a", 0, 0, 0]], "relaxed_in": "r²SCAN+rVV10", "before_relaxation": {"source": "a calculated one from the Alexandria database", "space_group": "Cmce", "cell": {"a": 7.959, "b": 13.609, "c": 6.52}, "sites": [["Ca", "8e", 0.25, 0.0823, 0.25], ["Ca", "8f", 0, 0.1641, 0.7577], ["Rh", "4a", 0, 0, 0]]}}, "values": {"formation_energy_eV_per_atom": -0.191, "energy_above_hull_meV_per_atom": 37, "cohesive_energy_eV_per_atom": 3.13, "band_gap_eV": 0.0, "states_at_fermi_level_per_eV_per_atom": 0.61, "unenhanced_sommerfeld_coefficient_mJ_per_K2_per_mol_of_atoms": 1.45, "density_g_per_cm3": 2.49, "volume_Å3_per_atom": 35.11, "magnetic_order": "none", "dimensions_of_bonding": 2, "is_polar": false, "nearest_neighbours_Å": {"Ca–Rh": 2.72}, "neighbours": {"Ca1": "2 Rh at 2.79 Å (134° apart)", "Ca2": "1 Rh at 2.72 Å", "Rh": "6 Ca (2 at 2.72 and 4 at 2.79 Å) [octahedron]"}, "shortest_distances_of_other_pairs_Å": {"Ca–Ca": 3.87}, "lowest_mixture_of_other_formulas": [{"formula": "Ca5Rh", "space_group": "Pnma", "share_of_atoms": 0.6, "formation_energy_eV_per_atom": -0.195, "structure_is_from": "the Materials Project"}, {"formula": "Ca3Rh", "space_group": "Pnma", "share_of_atoms": 0.4, "formation_energy_eV_per_atom": -0.278, "structure_is_by_analogy": true}], "energy_above_that_mixture_meV_per_atom": 37}, "notes_on_the_results": {"notes": ["The strongest bonds, judged by their lengths, form layers, and the shortest contact between those is Ca–Ca at 4.00 Å.", "The relaxed crystal is itself among the listed phases, one from Alexandria.", "No moments survive from a start with parallel spins.", "The Ca–Ca contact of 4.00 Å isn't counted as a bond, but is at most 5% longer than the bonds in Ca metal, so the crystal's bonding may well be three-dimensional after all."]}, "run_times": {"relaxation_and_ground_state": ["The learned potential PET-MAD, first guess at the structure, which DFT may not use (10 atoms): 13 s on 4 vCPUs (Intel Xeon).", "r²SCAN+rVV10 single point, 2 runs (10 atoms): 12 s (90 k-points, light settings) and 55 s (36 k-points, spin-polarised) on 4 vCPUs.", "r²SCAN+rVV10 single point (10 atoms, 90 k-points, spin-polarised, light settings): 9 s on 16 vCPUs (AMD EPYC).", "r²SCAN+rVV10 relaxation, 2 runs (10 atoms): 12 s (120 k-points, 5 steps) and 16 s (256 k-points, 3 steps) on 16 vCPUs (AMD EPYC).", "r²SCAN+rVV10 single point with band energies (10 atoms, 120 k-points, bands at 133 k-points): 20 s on 16 vCPUs (AMD EPYC).", "Together these used 21 vCPU-minutes."]}}